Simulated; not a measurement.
{"formula": "CsRb2Bi", "space_group": "Fm-3m", "property": "lattice thermal conductivity", "of": {"temperature_K": 600}, "method": {"name": "the phonons' Boltzmann equation with three-phonon, four-phonon and isotope scattering, and wave-like tunnelling between branches, on forces from r²SCAN+rVV10", "program": "The DFT code, phono3py 4.13 and FourPhonon 1.3, with our own scripts for the force constants", "known_error": "In our tests near 300 K, some in PBEsol, crystals that were too anharmonic for this method or had imaginary modes came out at 0.3 to 4 times the measured value."}, "notes": ["Cs and Rb are ordered here on sites with like surroundings, over which a real sample may mix them at random. The conductivity is the ordered model's. Scattering by disorder is left out, so the disordered alloy's may be several times lower, above all where it mixes unlike masses.", "Wavevectors q are in the reciprocal axes of the conventional cell.", "The vibrations are calculated without spin–orbit coupling, which can shift them with such heavy atoms.", "The remaining notes are on the crystal's structure and ground state.", "The ground state's two gaps alone don't show whether spin–orbit coupling has inverted the bands.", "Without spin–orbit coupling, the gap in r²SCAN+rVV10 of a compound of Pb, Bi or Po can be far wider than the real one, as it is in PbTe and Bi₂Te₃.", "With spin–orbit coupling a gap in r²SCAN+rVV10 is usually too narrow, unless the bands are inverted, so it needn't be nearer the real one than the gap without."], "caution": "Some of these results are doubtful; see the notes after them.", "structure": {"cell": {"a": 8.95}, "sites": [["Cs", "4a", 0, 0, 0], ["Rb", "8c", 0.25, 0.25, 0.25], ["Bi", "4b", 0.5, 0.5, 0.5]], "relaxed_in": "r²SCAN+rVV10", "starting_structure": "a calculated one from the Materials Project"}, "values": {"conductivity_W_per_m_K": null}, "ground_state": {"method": "r²SCAN+rVV10", "program": "dft", "energy_above_hull_meV_per_atom": 0, "magnetic_order": "none"}, "notes_on_the_results": {"notes": ["The conductivity isn't settled, since in displacements as large as thermal motion's at 600 K the cubic forces are 35.1% of the harmonic ones, and we trust force constants of the lattice at rest only up to 30%. The fitted force constants give no imaginary phonon.", "Its phonons' widths are on average 35.4% of their frequencies, counting none as over 100%, where we trust this perturbation theory only up to 8%. Without four-phonon scattering, whose calculated rates are unsure once they are so high, the mean width would be 15.6%. The solution itself came to 0.18 W/(m K), as a mean over directions. That and the figures below may be far off, and count as no values. In our tests, crystals that were too anharmonic mostly came out at 0.4 to 0.9 times their measured conductivities, but CuI at 4 times. The force constants were fitted to the forces in 72 randomly displaced supercells, with Born charges found by perturbation theory with r²SCAN.", "The heat capacity is 0.92 MJ/(m³ K). In displacements as large as classical thermal motion's, the cubic forces are 35% of the harmonic ones. The strongest bonds set that figure, which says little of a loosely held atom. Over all the modes, most of which carry little heat, the phonons' widths are on average 35.4% of their frequencies, and would be 15.6% without four-phonon scattering. Four-phonon collisions make 41% of the scattering of those that carry the heat.", "Half of the heat is carried by phonons below 22 cm⁻¹, and nine tenths below 67, in a spectrum that reaches 86. Half is carried by free paths of over 0.84 nm, in modes that hold 2.2% of the heat capacity. Half is carried by phonons that are faster than 1.2 km/s, and half by those that live longer than 0.80 ps. These medians follow whichever modes still carry the heat, so more scattering can raise them.", "By frequency, in steps of 10 cm⁻¹ from zero, the shares of the heat are 16, 30, 12, 11, 11, 4, 8 and 6%, with 2% above 80. By branch, counted from the lowest at each wavevector, the first 6 carry 19, 17, 26, 9, 8 and 5%, and the other 6 together 16%.", "These are the 8 modes with the largest shares of the heat on this mesh of 3,375 wavevectors, each with its number of equivalent wavevectors, its frequency, speed and lifetime, and their joint share: branch 3 at q = (1/15, 1/15, 1/15), ×8, 11 cm⁻¹, 2.4 km/s, 8.6 ps, 5.4%; branch 3 at q = (2/15, 0, 0), ×6, 10 cm⁻¹, 1.9 km/s, 13 ps, 3.6%; branch 3 at q = (1/5, 1/15, 1/15), ×24, 18 cm⁻¹, 2.3 km/s, 3.1 ps, 3.6%; branch 1 at q = (1/15, 1/15, 1/15), ×8, 5 cm⁻¹, 1.2 km/s, 18 ps, 2.6%; branch 2 at q = (1/15, 1/15, 1/15), ×8, 5 cm⁻¹, 1.2 km/s, 18 ps, 2.6%; branch 3 at q = (2/15, 2/15, 0), ×12, 16 cm⁻¹, 2.2 km/s, 4.1 ps, 2.5%; branch 1 at q = (1/5, 1/15, 1/15), ×24, 10 cm⁻¹, 1.4 km/s, 5.4 ps, 2.4%; branch 2 at q = (1/5, 1/15, 1/15), ×24, 12 cm⁻¹, 1.5 km/s, 4.5 ps, 2.2%. The modes nearest Γ also stand for the longer waves that the mesh misses, so their shares, and those of the lowest frequencies, depend on the mesh. The four-phonon rates are sampled at random, so the lifetime and share of a mode that is scattered mostly that way can be far off.", "It would be 53% higher without four-phonon scattering, the same with one isotope of each element, and the same by relaxation times. Tunnelling between modes gives 48% of it, or 0.09 W/(m K), which is left out of the shares of the heat above. Our own correction for the longest sound waves, which phono3py's mesh samples poorly, gives 5% of the conductivity. In grains of 100 nm, whose walls scatter every phonon, it is 0.17 W/(m K), or 94% as much. That includes 0.09 W/(m K) of tunnelling, which was calculated again with the walls' scattering added to the modes' widths. Of the heat in those grains, tunnelling aside, half is carried below 24 cm⁻¹ and nine tenths below 68, and the lowest three branches carry 60%. Tunnelling isn't calculated again for the mean values without four-phonon scattering and with one isotope of each element, but is held at 0.09 W/(m K).", "By the fitted force constants, the lowest optical mode at Γ is 42 cm⁻¹, with 62% of its kinetic energy on Cs and 38% on Bi; and the lowest mode of the waves that double the cell, at X, is 9 cm⁻¹, moving the atoms mostly across the wavevector, with 61% of its kinetic energy on Cs, 23% on Rb and 17% on Bi. Under 40 cm⁻¹ the fit can be off by tens of cm⁻¹, and can hide a weak instability. A mode can be low because its atoms are heavy, so these shares needn't show which atom is held most loosely.", "At 600 K its phonons are strongly damped. Heat then also shifts their frequencies, which is left out, and can change the value by a third or more.", "A separate calculation of its harmonic spectrum, by frozen waves, found no imaginary mode at its own wavevectors."]}, "run_times": {"this_property": ["Drawing of randomly displaced supercells: 1 s on 4 vCPUs (Intel Xeon).", "r²SCAN+rVV10 single point, 48 runs: from 6 s (24 atoms, 2×2×2 k-mesh) to 39 s (32 atoms, 18 k-points) on 16 vCPUs, summing to 13 min.", "r²SCAN+rVV10 single point, 28 runs: from 13 s (16 atoms, 2×2×2 k-mesh) to 35 s (24 atoms, 6 k-points) on 4 vCPUs (Intel Xeon), summing to 12 min.", "r²SCAN DFPT permittivity and Born charges with their ground state (4 atoms, 5×5×5 k-mesh, 7×7×7 k-mesh for the density and further k-points of its own for the field's response): 76 s on 4 vCPUs (Intel Xeon).", "phono3py and FourPhonon, phonon Boltzmann transport with three-phonon scattering and randomly sampled four-phonon processes, after a fit of force constants to given forces (4 atoms, 3,375 three-phonon q-points): 95 s on 16 vCPUs (Intel Xeon).", "Together these used 4.7 vCPU-hours."]}}